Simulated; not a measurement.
{"formula": "MoS2", "space_group": "P6_3/mmc", "property": "point defect", "of": {"defect": "Ni on Mo's site"}, "method": {"name": "HSE06 supercell at one k-point, with the atoms relaxed from where r²SCAN+rVV10 left them after a search in PBEsol, and corrected for its size, with r²SCAN+rVV10's changes of energy in a larger supercell of 114 atoms", "program": "VASP 6.6.1, with our DFT code for the band gap and the permittivities, and pydefect 0.10.1 for the correction", "known_error": "Twelve levels of V to Ni in five semiconductors, none an oxide or halide, lay 0.2 eV too near the valence band on average and up to 0.75; those tests had no larger supercell and no relaxation in the hybrid."}, "notes": ["Charges from +2 to −4 were calculated, in a supercell of 54 atoms whose images lie 9.5 Å apart. There, at one mean-value k-point, away from Γ, VASP relaxed 50 defect structures with PBEsol, and then, with r²SCAN+rVV10, the best at each charge that the defect held. A relaxation stops, often at its first step in the second functional, once it is predicted to gain under 4 meV more in the first or 8 meV in the second, and that gain is counted. One that runs out of steps may have up to 50 meV left. The size correction (after Kumagai and Oba) uses a static permittivity of 5.6 to 14.8 by axis.", "Only the nearest neighbours are listed, so longer bonds may be left out."], "caution": "Some of these results are doubtful; see the notes after them.", "structure": {"cell": {"a": 3.176, "c": 12.514}, "sites": [["Mo", "2b", 0, 0, 0.25], ["S", "4f", "1/3", "2/3", 0.1258]], "relaxed_in": "r²SCAN+rVV10", "starting_structure": "a calculated one from the Materials Project"}, "values": {"host_band_gap_eV": 1.35, "stable_charges": null, "transition_levels": [{"charges": "0/-1", "above_valence_band_eV": 0.53, "below_conduction_band_eV": 0.82}], "capture_of_a_carrier": {"charge_before": 0, "captures": "electron", "zero_phonon_line_eV": 0.82, "relaxation_energy_eV": 0.07, "mean_phonon_energy_meV": null, "huang_rhys_factor": null, "classical_barrier_to_nonradiative_capture_eV": null, "emission_peak_if_radiative_eV": 0.75, "emission_width_at_300_K_eV": 0.14}}, "ground_state": {"method": "r²SCAN+rVV10", "program": "our DFT code", "energy_above_hull_meV_per_atom": 5, "magnetic_order": "none"}, "notes_on_the_results": {"notes": ["The perfect crystal gains by a distortion that a defect or a carrier set off in another calculation, so it is probably unstable at 0 K, and these numbers are for the undistorted form.", "VASP then relaxed the perfect cell and seven of the defect's structures in HSE06, on the same lattice but without dispersion forces. The perfect cell's atoms moved by up to 0.02 Å, which gained 0.19 eV, and the defect's structures were given the same moves beforehand. The valence-band top is the perfect cell's highest level, moved by r²SCAN's step from its k-point to the true top. The gap of 1.35 eV is HSE06's by our DFT code on r²SCAN's structure, less the 0.09 eV by which relaxing narrowed it at the cell's k-point.", "At a charge of −2 it was run only without spin, between two states that have spin. So a lower state there may have been missed, and the level that skips it isn't settled.", "A charge of −3 isn't counted, since its last carriers are probably the band's own, which only so small a cell holds near the defect.", "A carrier is widely spread in the hybrid. In so small a cell its exchange with itself and the size correction then make its level too deep, so that isn't settled.", "With r²SCAN+rVV10, VASP also relaxed the states that are stable or nearly so in a larger supercell, of 114 atoms whose images lie 13.8 Å apart, and corrected them likewise. That changed their energies by +0.22 eV at +1, +0.17 eV at 0, +0.13 eV at −1, +0.08 eV at −2, +0.35 eV at −3 and +0.75 eV at −4. HSE06 wasn't run in that cell, and its energies at those charges are given the same changes.", "As the Fermi level rises through the gap, the defect's charge seems to go from 0 to −1, then −3. (0/−1) lies 0.53 eV above the valence-band top and 0.82 eV below the conduction-band bottom. (−1/−3) isn't settled, and came out 1.17 eV above the valence-band top and 0.17 eV below the conduction-band bottom. It takes more than one electron at once (negative U), and there the charge −2 lies 0.12 eV higher. No positive state was found to be stable in the gap (though the crossing (+1/0) lies only 0.14 eV inside the valence band).", "Counting from the valence-band top, the study from r²SCAN+rVV10's energies, in HSE06's gap of 1.44 eV on r²SCAN's structure, has (+1/0) at 0.03 eV; (0/−1) at 0.62 eV; (−1/−2) at 1.21 eV.", "At a charge of −3, with one unpaired electron and 78% of the atoms' spin on seven Mo, it has 5 S at 2.18 to 2.40 Å, where Mo had 6 S at 2.39 Å, and lies 0.6 Å off the site. At a charge of −1, with one unpaired electron and 74% of the atoms' spin on four Mo, it has 5 S at 2.18 to 2.39 Å, where Mo had 6 S at 2.39 Å, and lies 0.6 Å off the site. At a charge of 0, it has 5 S at 2.18 to 2.41 Å, where Mo had 6 S at 2.39 Å, and lies 0.6 Å off the site.", "At a charge of −2 it can rearrange, but the best such structure that was found misses being stable by 0.12 eV where it comes nearest: it has 5 S at 2.18 to 2.37 Å, where Mo had 6 S at 2.39 Å, and lies 0.6 Å off the site.", "At a charge of −4 the run of a structure that isn't among the stable ones in r²SCAN didn't finish soundly, and is left out.", "The defect's own relaxation in HSE06 gained 0.03 eV at +2, 0.01 eV at +1, 0.02 eV at 0, 0.02 eV at −1, 0.01 eV at −2 and 0.06 eV at −3. At a charge of −3 a carrier has a wide orbital, which in so small a cell gains up to 0.13 eV too much by exchange with itself, so it may be bound that much less.", "At a charge of 0 the defect can capture an electron from the conduction-band bottom, which frees 0.82 eV. The atoms then move, by 1.2 amu^½ Å in mass-weighted distance, and give 0.07 eV to phonons, so the emission peaks at 0.75 eV. They relax too little within the cell for the phonons' energy to be told from noise, but by a classical estimate the band is 0.14 eV wide at half its height at 300 K. As it came, that energy is 31 meV, for a Huang–Rhys factor of 2.3, which is only for information. The two states' parabolas cross 2.0 eV up, which is the classical barrier to capture without light. Any error in HSE06's gap passes into these energies. This isn't the light of a transition within Ni's own d or f shells, which wasn't calculated. With so little relaxation the barrier can't be told from noise either. In our one test, HSE06 put the emission of C in GaN 0.6 eV too low.", "Where Ni has a partly filled d or f shell, its levels are less sure, since its starting structures and spins are r²SCAN's, and a hybrid too can misplace such a shell. That near the conduction-band bottom, and at so high a charge, (−1/−3) may not lie in the gap at all, given the error of the correction for the cell's size. Not every starting structure settled in the search for a distortion that traps a hole at a charge of −4, so a lower state at a charge of −3 may have been missed.", "The remaining notes are on the crystal's structure and ground state.", "The crystal lies 5 meV per atom above another structure of this formula, a measured one (COD 1531960) in space group P6_3/mmc too but with its atoms arranged differently.", "At its size, the gap in r²SCAN+rVV10 is typically 20 to 40% too narrow, by our tests, and can be under half the real one."]}, "run_times": {"this_property": ["Our DFT code, r²SCAN single point, 2 runs (6 atoms): 3 s (98 k-points) and 3 s (432 k-points) on 4 vCPUs.", "Our DFT code, r²SCAN single point with band energies, 4 runs (6 atoms): from 3 s (98 k-points, bands at 6 k-points) to 6 s (243 k-points, bands at 4 k-points) on 4 vCPUs, summing to 18 s.", "Our DFT code, HSE06 single point with band energies (6 atoms, 243 k-points, bands at 3 k-points): 27 s on 16 vCPUs (AMD EPYC).", "Our DFT code, r²SCAN DFPT Γ-point phonons, permittivity and Born charges with their ground state (6 atoms, 243 k-points, 243-point k-mesh for the density and further k-points of its own for the field's response): 13 s on 16 vCPUs (AMD EPYC).", "pydefect, finite-size charge corrections, 63 runs: 2 to 4 s each on 4 vCPUs, summing to 3.0 min.", "Its runs, timed or not, include those on the perfect crystal, and the semilocal search for the defect's structures."]}}